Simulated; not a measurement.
{"formula": "BaTe4O9", "space_group": "C2/c", "property": "elastic stiffness", "method": {"name": "r²SCAN, from the stresses under strains of about 1% with the atoms relaxed, at 0 K", "program": "dft", "known_error": "In our tests of r²SCAN on semiconductors and insulators without moments, the bulk modulus was typically 6% from the measured one (167 crystals), and the shear modulus 4%, mostly too high (57)."}, "notes": ["The constants are the independent ones, in Voigt's notation, with x along a and y in the plane of a and b.", "The first three moduli are a polycrystal's, as Hill's means of Reuss's and Voigt's bounds, and they give the sound speeds and the Debye temperature. The hydrostatic bulk modulus is a single crystal's, in the limit of zero pressure. The minimum conductivity is Cahill's estimate of what vibrations alone would carry in the same solid fully disordered, at high temperature, and isn't the crystal's.", "An elastically stable crystal can still have unstable vibrations.", "The values leave out spin–orbit coupling.", "The remaining notes are on the crystal's structure and ground state.", "The gap in r²SCAN is typically 20 to 30% too narrow, by our tests."], "caution": "Some of these results are doubtful; see the notes after them.", "values": {"bulk_modulus_GPa": 33.9, "shear_modulus_GPa": 18.5, "young_modulus_GPa": 47.0, "poisson_ratio": 0.27, "elastically_stable": true, "elastic_constants_GPa": {"C11": 49.9, "C12": 20.1, "C13": 11.0, "C22": 55.9, "C23": 16.0, "C33": 122, "C44": 23.5, "C55": 12.8, "C66": 10.9, "C15": -6.9, "C25": 2.3, "C35": 4.7, "C46": 1.8}, "density_g_per_cm3": 5.48, "hydrostatic_bulk_modulus_GPa": 32.1, "bulk_modulus_bounds_GPa": [32.1, 35.8], "shear_modulus_bounds_GPa": [15.6, 21.5], "universal_anisotropy_index": 2.0, "bulk_over_shear_modulus": 1.83, "young_moduli_along_x_y_z_GPa": [37.5, 44.9, 114], "linear_compressibilities_along_x_y_z_per_TPa": [15.1, 10.8, 5.26], "longitudinal_sound_speed_km_per_s": 3.27, "transverse_sound_speed_km_per_s": 1.84, "mean_sound_speed_km_per_s": 2.05, "debye_temperature_K": 236, "minimum_lattice_thermal_conductivity_W_per_m_K": 0.58}, "structure": {"cell": {"a": 19.693, "b": 4.55, "c": 23.294, "beta": 113.13}, "sites": [["Ba", "8f", 0.2089, 0.2174, 0.1596], ["Te", "8f", 0.0398, 0.323, 0.6528], ["Te", "8f", 0.0831, 0.348, 0.5086], ["Te", "8f", 0.1129, 0.1727, 0.2813], ["Te", "8f", 0.197, 0.0159, 0.4498], ["O", "8f", 0.0064, 0.4975, 0.0566], ["O", "8f", 0.0602, 0.2833, 0.1822], ["O", "8f", 0.0906, 0.2145, 0.746], ["O", "8f", 0.1128, 0.2611, 0.4349], ["O", "8f", 0.1261, 0.2633, 0.6412], ["O", "8f", 0.1361, 0.311, 0.0321], ["O", "8f", 0.1672, 0.0651, 0.8607], ["O", "8f", 0.203, 0.2355, 0.2763], ["O", "8f", 0.2383, 0.1782, 0.551]], "relaxed_in": "r²SCAN", "starting_structure": "a measured one from the Crystallography Open Database"}, "ground_state": {"method": "r²SCAN", "program": "dft", "energy_above_hull_meV_per_atom": 0, "magnetic_order": "none"}, "notes_on_the_results": {"notes": ["The crystal is so anisotropic that its polycrystal's shear modulus, and what follows from that, is only a rough guide."]}, "run_times": {"this_property": ["r²SCAN relaxation in a fixed cell for the elastic constants, 6 runs (56 atoms, 40 k-points): from 80 s (5 steps) to 3.9 min (10 steps) on 16 vCPUs (AMD EPYC), summing to 15 min.", "r²SCAN relaxation in a fixed cell for the elastic constants, 3 runs (56 atoms, 40 k-points): from 7 s (9 steps) to 9 s (10 steps) on one H100 GPU, summing to 25 s.", "Together these used 3.9 vCPU-hours and 25 s of an H100."]}}